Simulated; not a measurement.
{"formula": "TlSrF5", "space_group": "C2/c", "property": "spin–orbit splittings at the band edges", "method": {"name": "r²SCAN with spin–orbit coupling", "program": "dft", "known_error": "In our tests on 11 semiconductors with no atom heavier than tellurium, r²SCAN's split-off energies were typically 5% under the measured ones (in Carrier and Wei, arXiv:cond-mat/0403409), while its gaps are usually too narrow, and its spin splittings have had only one test against measurement (Sakano et al., arXiv:1205.3005)."}, "notes": ["The bands, and so the gap, were made self-consistent with spin–orbit coupling, with no atom moved.", "The crystal has an inversion, which with time reversal keeps every level twofold, so no band's spins are split.", "Coordinates of k are in the reciprocal axes of the conventional cell.", "The remaining notes are on the crystal's structure and ground state.", "The gap of a halide in r²SCAN is typically 25 to 35% too narrow, by our tests."], "caution": "The crystal's structure or ground state is in some doubt; see the notes after the results.", "values": {"r²SCAN_gap_without_the_coupling_eV": 3.9, "r²SCAN_gap_with_the_coupling_eV": 3.88, "valence_top_at": "zone-boundary point k = (0.5, 0.5, 0)", "conduction_bottom_at": "Γ", "valence_spin_splitting_meV": 0, "valence_spin_splitting_coefficient_α_eV_Å": 0, "conduction_spin_splitting_meV": 0, "conduction_spin_splitting_coefficient_α_eV_Å": 0}, "structure": {"cell": {"a": 9.857, "b": 7.09, "c": 8.39, "beta": 115.16}, "sites": [["Tl", "4a", 0, 0, 0], ["Sr", "4e", 0, 0.4597, 0.25], ["F", "4e", 0, 0.1041, 0.25], ["F", "8f", 0.0075, 0.3059, 0.9707], ["F", "8f", 0.2343, 0.0166, 0.6206]], "relaxed_in": "r²SCAN", "starting_structure": "a calculated one from the Alexandria database"}, "ground_state": {"method": "r²SCAN", "program": "dft", "energy_above_hull_meV_per_atom": 79, "magnetic_order": "none"}, "notes_on_the_results": {"notes": ["Without the coupling, neither edge is a threefold level that lies clear of the other bands, so no split-off energy is given.", "The remaining notes are on the crystal's structure and ground state.", "The crystal lies 79 meV per atom above another structure of this formula, one built by analogy with a form of BaYF₅, in space group C2/c too but with its atoms arranged differently."]}, "run_times": {"this_property": ["r²SCAN+SOC single point with band energies (14 atoms, 45 k-points, with a search for the band edges over many further k-points): 10 s on 16 vCPUs (Intel Xeon)."]}}